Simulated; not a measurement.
{"formula": "La6CoIr2Au", "space_group": "R3", "property": "orbital make-up of the electronic states", "method": {"name": "r²SCAN, with Löwdin's projections of the states", "program": "our DFT code", "known_error": "In our tests on 61 crystals, our DFT code and VASP agreed within 0.05 eV on a centre and 1 point on a share nine times in ten, but another choice of orbitals often changes a share by 10 to 60% of itself, and typically moves a centre by 0.1 eV, or by 0.3 for an early metal's d and 0.7 for a metal's p."}, "notes": ["Our DFT code projects the states on free atoms' orbitals, made orthogonal by Löwdin's method, and our own script averages over energy, so counts and shares are approximate.", "A shell's centre is the mean energy of the middle 80% of its filled states, over all its element's atoms, and its marks are the means around their 10% and 90% points. Its count includes its share of the bonds, so a formally empty shell has one too.", "Energies are from the Fermi level, and states are counted down to −12 eV, or −17 for La 5d. A shell may have gaps between its marks, so its centre is a mean and needn't be a level. Weight in a distant band can pull a mark far out, and the centre too.", "Densities of states are of both spins, and are converged to about 5%, except beside narrow peaks and in dips. Those at the Fermi level are averaged over about 0.1 eV, so beside a steep edge they take in its tail.", "The rest of the states lies in shells that aren't named, such as most elements' outer s, or in no orbital, as between the atoms. Most metals' empty p shells aren't projected on, so their neighbours' counts and shares take in part of that weight.", "The d shell of La is wide enough to take in part of the neighbours' states, so its weight in the filled states and at the Fermi level can be too high.", "The f shell of La is empty in the free atom, so its count is mixed in from other states, and its weight in the filled states and at the Fermi level depends much on the projection.", "These states are calculated without spin–orbit coupling, which would split Au 5d and Ir 5d.", "The remaining notes are on the crystal's structure and ground state.", "r²SCAN puts the magnetic metals Cr, Fe and Co too low in energy beside many of their compounds, so one that has been made can seem unstable, most of all where that element is among its competing phases."], "structure": {"cell": {"a": 7.243, "c": 20.098}, "sites": [["La", "9b", 0.0037, 0.3483, 0], ["La", "9b", 0.0304, 0.6893, 0.1595], ["Co", "3a", 0, 0, 0.4141], ["Ir", "3a", 0, 0, 0.0745], ["Ir", "3a", 0, 0, 0.5837], ["Au", "3a", 0, 0, 0.9103]], "relaxed_in": "r²SCAN", "starting_structure": "a calculated one from the Alexandria database"}, "values": {"filled_shells": {"La 5d": {"electrons_per_atom": 2.1, "centre_eV": -2.06, "lower_mark_eV": -4.0, "upper_mark_eV": -0.4}, "La 4f": {"electrons_per_atom": 0.2, "centre_eV": -1.92, "lower_mark_eV": -3.6, "upper_mark_eV": -0.3}, "Co 3d": {"electrons_per_atom": 8.0, "centre_eV": -1.52, "lower_mark_eV": -1.9, "upper_mark_eV": -1.2}, "Ir 5d": {"electrons_per_atom": 8.0, "centre_eV": -2.74, "lower_mark_eV": -3.3, "upper_mark_eV": -2.0}, "Au 5d": {"electrons_per_atom": 9.5, "centre_eV": -5.24, "lower_mark_eV": -5.3, "upper_mark_eV": -5.0}}, "states_at_the_fermi_level_per_eV_per_atom": 0.71, "mean_states_per_eV_per_atom_in_ranges_from_the_fermi_level": {"−1.5 to 0 eV": 0.77, "−0.3 to 0 eV": 0.6, "0 to 0.3 eV": 0.9, "0 to 1.5 eV": 1.24}, "shares_at_the_fermi_level_percent": {"La 5d": 61, "La 4f": 6, "Co 3d": 5, "Ir 5d": 4, "Au 5d": 1, "the rest": 23}, "states_at_the_fermi_level_per_eV_per_atom_of_its_element": {"La 5d": 0.73, "La 4f": 0.073, "Co 3d": 0.33, "Ir 5d": 0.15, "Au 5d": 0.047}}, "ground_state": {"method": "r²SCAN", "program": "our DFT code", "energy_above_hull_meV_per_atom": 110, "magnetic_order": "none"}, "notes_on_the_results": {"notes": ["Within 1.5 eV of the Fermi level the density of states, per eV and atom and averaged over about 0.1 eV, is highest (2.81) at the lower end of that range. Within 1.5 eV of the Fermi level it is lowest (0.45) at −0.25 eV."]}, "run_times": {"this_property": ["Our DFT code, r²SCAN single point with density of states (10 atoms, 6×6×6 k-mesh, 11×11×11 k-mesh for the density of states): 89 s on 16 vCPUs (AMD EPYC)."]}}